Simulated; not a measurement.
{"formula": "K3AlAs2", "space_group": "P-1", "property": "doping limits", "method": {"name": "r²SCAN+rVV10 supercells of the charged native defects, at one k-point, corrected for their size, and set against HSE06's band edges", "program": "VASP 6.6.1, with our DFT code for the band edges and the permittivity, and pydefect 0.10.1 for the correction", "known_error": "Where two crystals' limits differed by 0.75 eV or more, the one with the lower value had reached the higher measured carrier density in 26 of 26 p-type pairs, mostly against three oxides, and 36 of 47 n-type ones, and in wide gaps the limits can be too hopeful by 0.7 eV or more."}, "notes": ["A limit is the Fermi level at which the first of these native defects costs nothing, and says nothing of whether a dopant dissolves or is shallow."], "caution": "Some of these results are doubtful; see the notes after them.", "values": {"host_band_gap_eV": 1.16, "p_type_limit_above_valence_band_eV": -0.22, "n_type_limit_below_conduction_band_eV": -0.05, "growth_for_these_limits": "the best for each doping"}, "structure": {"cell": {"a": 8.983, "b": 12.05, "c": 15.443, "alpha": 96.96, "beta": 106.77, "gamma": 108}, "sites": [["K", "2i", 0.0122, 0.2611, 0.317], ["K", "2i", 0.0182, 0.101, 0.6941], ["K", "2i", 0.0698, 0.3923, 0.5897], ["K", "2i", 0.1531, 0.5812, 0.9757], ["K", "2i", 0.1701, 0.0747, 0.1562], ["K", "2i", 0.2157, 0.5809, 0.257], ["K", "2i", 0.3061, 0.8743, 0.9796], ["K", "2i", 0.3323, 0.7443, 0.6179], ["K", "2i", 0.3847, 0.3994, 0.8519], ["K", "2i", 0.3994, 0.8793, 0.4155], ["K", "2i", 0.4198, 0.0698, 0.7543], ["K", "2i", 0.4643, 0.4178, 0.3086], ["Al", "2i", 0.0867, 0.2318, 0.9468], ["Al", "2i", 0.1683, 0.1109, 0.5098], ["Al", "2i", 0.4173, 0.3559, 0.5088], ["Al", "2i", 0.4287, 0.2815, 0.0771], ["As", "2i", 0.1337, 0.9061, 0.54], ["As", "2i", 0.172, 0.7942, 0.1586], ["As", "2i", 0.2269, 0.373, 0.0948], ["As", "2i", 0.2775, 0.1284, 0.9315], ["As", "2i", 0.2852, 0.5112, 0.4614], ["As", "2i", 0.3023, 0.6635, 0.8147], ["As", "2i", 0.3071, 0.1582, 0.3916], ["As", "2i", 0.3661, 0.2797, 0.646]], "relaxed_in": "r²SCAN+rVV10", "starting_structure": "a measured one from the Crystallography Open Database"}, "ground_state": {"method": "r²SCAN+rVV10", "program": "our DFT code", "energy_above_hull_meV_per_atom": 0, "magnetic_order": "none"}, "notes_on_the_results": {"notes": ["The limits are from vacancies of K, Al and As; interstitial K, Al and As; the antisites As on K, As on Al, K on As, Al on K and Al on As. Of the sites of K, Al and As, only three each were calculated. Net charges are in brackets, with any spin. With its electrons paired, each is taken at its usual charges, or, if it has none, at growing charges of both signs, up to one that is too great for it, and beyond 4 only as far as its ions' full charges lead. Unpaired electrons are tried where one of those states has a level for them. A listed state needn't be the defect's stable one anywhere in the gap, and at a high charge may include carriers that the host traps beside it. The supercell has 96 atoms, and its images lie 12.6 Å apart. There, at one mean-value k-point, away from Γ, VASP relaxed 118 defect structures with PBEsol, and then, with r²SCAN+rVV10, each defect's best at each charge that it held. A relaxation stops, often at its first step in the second functional, once it is predicted to gain under 4 meV more in the first or 8 meV in the second, and that gain is counted. One that runs out of steps may have up to 50 meV left. The size correction (after Kumagai and Oba) uses a static permittivity of 9.0 to 13.5 by axis.", "Aligned by the mean electrostatic potential, HSE06's valence-band top lies 0.24 eV below r²SCAN+rVV10's, and its conduction-band bottom 0.10 eV above r²SCAN+rVV10's, whose gap is 0.81 eV with the supercell's settings. The chemical potentials are bounded by the crystal's competing phases, calculated in our DFT code with r²SCAN+rVV10 at 0 K. Any lower form of its own formula is ignored.", "p-type limit: −0.22 eV, counted from the valence-band top into the gap, and so inside the band. Only with the Fermi level there would interstitial K (+) and As on Al (2+) cost nothing. By HSE06's edges that is too near the edge to tell whether p-type doping is hindered. This is in the growth that favours p-type doping most, with chemical potentials, counted from the elements at 0 K, of −0.51 eV for K, −1.11 eV for Al and −0.67 eV for As, in equilibrium with solid K₃Al₂As₃ from the Materials Project.", "In that growth, with the Fermi level at the valence-band top, the formation energies, in the order in which the donors would pin it, are 0.22 eV for interstitial K (+), 0.43 eV for As on Al (2+), 0.67 eV for the As vacancy (3+), 1.56 eV for K on As (4+), 0.80 eV for the As vacancy (2+, spin 1/2), 1.28 eV for K on As (3+, spin 1/2), 0.87 eV for Al on K (2+), 1.44 eV for K on As (2+), 1.45 eV for As on K (2+), 0.73 eV for As on Al (+, spin 1/2), 0.91 eV for interstitial As (+), 2.02 eV for interstitial Al (2+, spin 1/2), 1.36 eV for the As vacancy (+), 1.53 eV for Al on K (+, spin 1/2), 1.58 eV for As on K (+, spin 1/2) and 1.94 eV for interstitial Al (+). Where a defect costs more at a greater charge, by these energies it never takes that charge with the Fermi level in the gap. Interstitial K (+) has 3 K at 3.08 to 3.36 Å, 3 As at 3.19 to 3.38 Å and 1 Al at 3.71 Å, and 3 K atoms have moved 0.7 to 0.8 Å away from it.", "n-type limit: −0.05 eV, counted from the conduction-band bottom into the gap, and so inside the band. Only with the Fermi level there would the K vacancy (−) cost nothing. By HSE06's edges that is too near the edge to tell whether n-type doping is hindered. This is in the growth that favours n-type doping most, with chemical potentials, counted from the elements at 0 K, of −0.08 eV for K, 0.00 eV for Al and −1.88 eV for As, in equilibrium with elemental Al and solid K₆AlAs₃ (structure by analogy). The limit depends on how stable solid K₆AlAs₃ really is, for which only a predicted structure was used.", "In that growth, with the Fermi level at the conduction-band bottom, the formation energies, in the order in which the acceptors would pin it, are 0.05 eV for the K vacancy (−), 1.73 eV for the Al vacancy (3−), 1.90 eV for interstitial As (3−), 1.32 eV for As on K (2−), 2.15 eV for the As vacancy (3−, spin 1), 1.48 eV for Al on As (2−), 1.64 eV for the Al vacancy (2−, spin 1/2), 1.69 eV for interstitial As (2−, spin 1/2), 2.88 eV for As on K (3−, spin 1/2), 3.96 eV for As on K (4−), 0.99 eV for Al on As (−, spin 1/2), 1.02 eV for interstitial As (−), 1.15 eV for the As vacancy (−) and 1.71 eV for As on K (−, spin 1/2). Where a defect costs more at a greater charge, by these energies it never takes that charge with the Fermi level in the gap. Around the K vacancy (−), one K atom nearby moves 3.2 Å, into the empty site (so that the vacancy is then on that atom's site), and then has 4 As at 3.30 to 3.54 Å and 5 K at 3.67 to 3.90 Å.", "Interstitial As (3+), interstitial As (2+), interstitial Al (3+), As on K (4+) and As on K (3+) are left out, since each doesn't hold that charge here, and takes electrons from the valence band or from distant atoms. The As vacancy (2−) and K on As (2−) are left out, since each doesn't hold that charge here, and gives electrons to the conduction band or to distant atoms. Whether a defect holds a charge was tested only in PBEsol or r²SCAN, so a state that is left out might be held with the Fermi level between r²SCAN's band edge and HSE06's. Both limits lie beyond r²SCAN's own band edges, so such a state could pin the Fermi level sooner. A hole or an electron in a wide orbital that is made of a band's own states is taken to move with that band's edge from r²SCAN to HSE06. The formation energies above include that change, which is 0.31 eV for the As vacancy (3−, spin 1) and 0.20 eV for As on K (4−).", "Another form of this crystal is 3 meV per atom lower, so this one may be unstable to a distortion that this supercell can't hold.", "The remaining notes are on the crystal's structure and ground state.", "At its size, the gap in r²SCAN+rVV10 is typically 20 to 40% too narrow, by our tests, and can be under half the real one."]}, "run_times": {"this_property": ["Our DFT code, r²SCAN single point, 2 runs (48 atoms): 19 s (8 k-points) and 29 s (30 k-points) on 16 vCPUs.", "Our DFT code, r²SCAN single point with band energies, 3 runs (48 atoms, 18 k-points): from 20 s (bands at 7 k-points) to 2.4 min (bands at 94 k-points) on 16 vCPUs, summing to 3.6 min.", "Our DFT code, HSE06 single point (48 atoms, 4 k-points): 14 min on 32 vCPUs (Intel Xeon).", "Our DFT code, r²SCAN DFPT Γ-point phonons, permittivity and Born charges with their ground state (48 atoms, 18 k-points, further k-points of its own for the field's response): 93 min on 16 vCPUs (Intel Xeon).", "pydefect, finite-size charge corrections, 150 runs: 2 to 4 s each on 4 vCPUs, summing to 6.0 min.", "Its runs, timed or not, include those on the perfect crystal, and any on an element, but not those behind its hull of competing phases."]}}